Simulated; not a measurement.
{"formula": "Cu2HgSnTe3S", "space_group": "Cm", "property": "surface energy and work function", "of": {"face": "(1 1 -1)", "terminations": ["Cu, with Te at 0.55 Å beneath it as cut", "Te, with Sn at 0.64 Å beneath it as cut"]}, "method": {"name": "r²SCAN+rVV10 on a slab", "program": "dft", "known_error": "In our r²SCAN tests, work functions were 0.2 eV too low on average and up to 0.7 (37 faces of 16 crystals), and five elements' mean surface energies within 21% of measurement; compounds' are untested."}, "notes": ["The surface stress is rough: in our test on one face of a metal, it went from 0.8 to 1.9 N/m with the mesh and the thickness.", "The cut breaks 4.9 Cu–Te (2.57 to 2.62 Å), 2.5 Hg–Te (2.82 Å) and 2.5 Sn–Te (2.78 Å) bonds per nm², for the two new faces together.", "The slab's two sides differ, so its energy and stress are their means, and any pair of numbers is in the order of the terminations.", "The slab is bare and stoichiometric. A learned potential (PET-OMat) chose its cut and starting positions, from which r²SCAN+rVV10 relaxed it, with its middle held. A reconstruction may have been missed, and no other thickness was tried.", "The values leave out spin–orbit coupling.", "The remaining notes are on the crystal's structure and ground state.", "r²SCAN+rVV10 puts Cu's and Ag's filled d levels too high, so such a compound's gap is typically 0.6 to 1.1 eV too narrow, and can close."], "caution": "Some of these results are doubtful; see the notes after them.", "structure": {"cell": {"a": 8.547, "b": 8.579, "c": 7.306, "beta": 125.2}, "sites": [["Cu", "4b", 0, 0.2237, 0], ["Hg", "2a", 0.4779, 0, 0.4662], ["Sn", "2a", 0.0054, 0, 0.4664], ["Te", "2a", 0.6053, 0, 0.1852], ["Te", "4b", 0.1349, 0.2475, 0.765], ["S", "2a", 0.1013, 0, 0.203]], "relaxed_in": "r²SCAN+rVV10", "starting_structure": "a calculated one from the Open Quantum Materials Database", "slab": {"atoms": 24, "thickness_A": 16.2, "surface_cell": {"a": 6.05, "b": 7.35, "gamma": 114.0}}}, "values": {"mean_surface_energy_J_per_m2": 0.53, "work_function_eV": null, "mean_tensile_surface_stress_averaged_over_directions_N_per_m": 0.5, "outer_atoms_move_out_from_slab_middle_A": [{"Cu": -0.91}, {"Te": -0.21}]}, "ground_state": {"method": "r²SCAN+rVV10", "program": "dft", "energy_above_hull_meV_per_atom": 35, "magnetic_order": "none"}, "notes_on_the_results": {"notes": ["The crystal has next to no gap, but the slab has one of 0.50 eV, and its Fermi level is taken at the middle of that. So its levels are unreliable, and aren't given as values.", "Another cut of this face gives 0.49 J/m², as the mean of its two sides."]}, "run_times": {"this_property": ["The learned potential PET-OMat, first guess at the structure, which DFT may not use (8 atoms): 12 s on 4 vCPUs (AMD EPYC).", "The learned potential PET-OMat, screening and relaxations of candidate slabs, 3 runs (at most 112 atoms): from 46 s (1 face) to 3.4 min (13 faces) on 16 vCPUs (Intel Xeon), summing to 5.0 min.", "r²SCAN+rVV10 relaxation in a fixed cell, 5 runs (cell with vacuum): from 1.8 min (24 atoms, 30 k-points, 6 steps) to 6.2 min (48 atoms, 20 k-points, 12 steps) on 16 vCPUs (AMD EPYC), summing to 17 min.", "r²SCAN+rVV10 single point, 9 runs: from 20 s (8 atoms, 891 k-points) to 3.7 min (48 atoms, 40 k-points, cell with vacuum) on 16 vCPUs (AMD EPYC), summing to 17 min.", "r²SCAN+rVV10 single point (16 atoms, 520 k-points): 8 s on one H100 GPU.", "r²SCAN+rVV10 single point with band energies, 4 runs (cell with vacuum): from 1.9 min (24 atoms, 81 k-points, bands at 20 k-points) to 4.5 min (48 atoms, 40 k-points, bands at 17 k-points) on 16 vCPUs (AMD EPYC), summing to 13 min.", "Together these used 14 vCPU-hours and 8 s of an H100.", "These runs were for 5 cuts of its faces together."]}}